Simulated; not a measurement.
{"formula": "Na3SiSe4", "space_group": "P2_1/c", "property": "relaxed structure and formation energy", "method": {"name": "r²SCAN+rVV10", "program": "dft"}, "notes": ["A learned potential took the relaxation's first steps, and DFT finished it. No distortion of lower symmetry was looked for, except any that an order of spins or orbitals brings, so the crystal may be unstable against one.", "The hull is built from a list of measured and predicted phases of these elements, in the same method. Most of those were relaxed by a learned potential and then loosely by DFT, which in a few left the potential's cell as it was.", "A label such as Na1 counts that element's sites, in the structure's order.", "The formation energy is relative to bcc Na, diamond Si and trigonal Se.", "Our list of phases has no other structure of this formula, so none was compared.", "The gap in r²SCAN+rVV10 is typically 20 to 30% too narrow, by our tests."], "structure": {"cell": {"a": 7.256, "b": 16.859, "c": 13.624, "beta": 98.96}, "sites": [["Na", "4e", 0.0137, 0.202, 0.2848], ["Na", "4e", 0.0537, 0.5505, 0.7185], ["Na", "4e", 0.2468, 0.0659, 0.5004], ["Na", "4e", 0.2972, 0.6703, 0.9913], ["Na", "4e", 0.4278, 0.6118, 0.4788], ["Na", "4e", 0.4272, 0.1727, 0.7675], ["Si", "4e", 0.1128, 0.2243, 0.0277], ["Si", "4e", 0.3923, 0.5265, 0.231], ["Se", "4e", 0.058, 0.1812, 0.6365], ["Se", "4e", 0.1403, 0.6808, 0.5753], ["Se", "4e", 0.139, 0.5662, 0.1266], ["Se", "4e", 0.1975, 0.1077, 0.1177], ["Se", "4e", 0.3233, 0.0323, 0.8674], ["Se", "4e", 0.3362, 0.2341, 0.4431], ["Se", "4e", 0.4072, 0.5431, 0.8469], ["Se", "4e", 0.4791, 0.1512, 0.2202]], "relaxed_in": "r²SCAN+rVV10", "before_relaxation": {"source": "a calculated one from the Materials Project", "space_group": "P2_1/c", "cell": {"a": 7.296, "b": 16.984, "c": 13.734, "beta": 99.01}, "sites": [["Na", "4e", 0.0193, 0.2004, 0.2854], ["Na", "4e", 0.0497, 0.5514, 0.7183], ["Na", "4e", 0.246, 0.0664, 0.5021], ["Na", "4e", 0.2962, 0.6705, 0.992], ["Na", "4e", 0.4244, 0.6109, 0.4793], ["Na", "4e", 0.4251, 0.1733, 0.7661], ["Si", "4e", 0.1139, 0.224, 0.0274], ["Si", "4e", 0.3961, 0.5263, 0.2313], ["Se", "4e", 0.0573, 0.1832, 0.6364], ["Se", "4e", 0.1379, 0.6814, 0.5753], ["Se", "4e", 0.1434, 0.5661, 0.128], ["Se", "4e", 0.1985, 0.1077, 0.1154], ["Se", "4e", 0.3276, 0.0329, 0.8662], ["Se", "4e", 0.3363, 0.2338, 0.444], ["Se", "4e", 0.4051, 0.543, 0.8461], ["Se", "4e", 0.4777, 0.1501, 0.2188]]}}, "values": {"formation_energy_eV_per_atom": -1.015, "energy_above_hull_meV_per_atom": 1, "cohesive_energy_eV_per_atom": 3.39, "band_gap_eV": 2.04, "gap_is_direct": false, "least_direct_gap_eV": 2.12, "density_g_per_cm3": 3.33, "volume_Å3_per_atom": 25.72, "magnetic_order": "none", "dimensions_of_bonding": 3, "is_polar": false, "nearest_neighbours_Å": {"Si–Se": 2.23, "Na–Se": 2.82}, "neighbours": {"Na1": "5 Se at 2.87 to 3.23 Å [1 more Se at 3.72 Å]", "Na2 and Na3": "6 Se at 2.82 to 3.35 Å [NaSe₆ octahedron, uneven bonds, angles 73 to 105°]", "Na4": "5 Se at 2.88 to 3.10 Å [distorted NaSe₅ square pyramid]", "Na5": "6 Se at 2.88 to 3.20 Å", "Na6": "6 Se (5 at 2.89 to 3.07 and 1 at 3.52 Å) and 1 Si at 3.40 Å [NaSe₆ octahedron, uneven bonds, angles 73 to 121°]", "Si1 and Si2": "4 Se at 2.23 to 2.35 Å [SiSe₄ tetrahedron, angles 99 to 115°]", "Se1, Se3, Se6 and Se7": "1 Si at 2.24 to 2.26 Å and 5 Na at 2.87 to 3.35 Å", "Se2": "1 Si at 2.25 Å and 5 Na (4 at 2.88 to 3.07 and 1 at 3.52 Å)", "Se4": "1 Si at 2.35 Å, 1 Se at 2.40 Å (Si–Se–Se 100°) and 3 Na (1 at 3.20, 1 at 3.23 and 1 at 3.25 Å)", "Se5": "1 Si at 2.23 Å and 4 Na at 2.82 to 2.90 Å", "Se8": "1 Si at 2.35 Å, 1 Se at 2.40 Å (Si–Se–Se 99°) and 2 Na at 2.97 and 3.07 Å"}, "shortest_distances_of_other_pairs_Å": {"Na–Na": 3.6}, "lowest_mixture_of_other_formulas": [{"formula": "Na4SiSe4", "space_group": "P-43n", "share_of_atoms": 0.562, "formation_energy_eV_per_atom": -1.135, "structure_is_by_analogy": true}, {"formula": "Na2SiSe3", "space_group": "P2_1/c", "share_of_atoms": 0.375, "formation_energy_eV_per_atom": -1.006, "structure_is_by_analogy": true}, {"formula": "Se", "share_of_atoms": 0.062}], "energy_above_that_mixture_meV_per_atom": 1}, "measured": ["Measured on Na6Si2Se8 (monoclinic): density 3.26 g/cm³ (calculated from lattice parameters, X-ray).", "Measured on Na6Si2Se8 (monoclinic): density 3.21 g/cm³."], "notes_on_the_results": {"notes": ["Its formula gives only the ratio of its atoms. Judged by their distances, some form Si2Se8 groups.", "Through its 5 to 6 Se, each Na shares a face with 0 to 1 Na, edges with 2 to 9 Na and 1 to 2 Si, and corners with 6 to 10 Na (Na–Se–Na 89 to 178°) and 1 to 4 Si. Through its 4 Se, Si1 shares edges with 5 Na, and corners with 8 Na. Through its 4 Se, Si2 shares edges with 4 Na, and corners with 8 Na.", "The relaxed crystal is itself among the listed phases, one from the Materials Project, and the Materials Project or the COD lists a sample in its space group.", "No moments survive from a start with parallel spins.", "The band gap is indirect, from the zone-boundary point k = (0, 0.5, 0) to a point near k = (0.33, 0, 0.33). The least direct gap lies at Γ. Here k is in the reciprocal axes of the conventional cell."], "on_the_method": {"known_error": "On compounds with a large volume per atom in our tests, it missed measured formation enthalpies by 0.06 eV per atom and volumes by 1.7% on average. Its competing phases and elements may have used any of our builds. Put on one zero, their energies agreed within 0.13 meV per atom in nine of ten, but about one magnetic run in fifty ended in another state."}}, "run_times": {"relaxation_and_ground_state": ["The learned potential PET-MAD, first guess at the structure, which DFT may not use (64 atoms): 13 s on 4 vCPUs (AMD EPYC).", "r²SCAN+rVV10 single point, 2 runs (64 atoms): 41 s (8 k-points, spin-polarised) and 51 s (36 k-points) on 16 vCPUs.", "r²SCAN+rVV10 relaxation (64 atoms, 8 k-points, 6 steps): 39 s on 16 vCPUs (AMD EPYC).", "r²SCAN+rVV10 single point with band energies, 2 runs (64 atoms, 8 k-points): 43 s (bands at 27 k-points) and 93 s (bands at 34 k-points) on 16 vCPUs.", "Together these used 72 vCPU-minutes."]}}